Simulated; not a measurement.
{"formula": "MnNi15Al4", "space_group": "P4/mmm", "property": "magnetocrystalline anisotropy and orbital moments", "method": {"name": "r²SCAN with spin–orbit coupling, in the projected form, by second variation, summed by tetrahedra", "program": "dft", "known_error": "On 20 ferromagnetic metals in our tests, given their measured structures and orders, it had the measured easy direction for 16 and the anisotropy constant within a factor of two for 10, but another order can reverse its sign. r²SCAN has no unique form for spins that can tilt. On 60 random magnets with small cells, in the DFT code but with smearing, older PAW data and coarser k-meshes, the spin–orbit part in its multicollinear form, which we trust less, differed from the projected form's by a median of 21%, and had the other sign for 6. In the projected form, second variation came within 10% of self-consistent runs for 56 of the 58 of those that had both."}, "notes": ["The anisotropy is for 0 K, and includes the dipolar energy. We haven't tested the orbital moments against measurements.", "An element's sites are numbered as they come in the structure.", "The remaining notes are on the crystal's structure and ground state.", "r²SCAN can give a metal moments that are too large, or that the real one lacks, and can choose the wrong order."], "structure": {"cell": {"a": 3.536, "c": 17.613}, "sites": [["Mn", "1a", 0, 0, 0], ["Ni", "1c", 0.5, 0.5, 0], ["Ni", "2e", 0, 0.5, 0.5], ["Ni", "2h", 0.5, 0.5, 0.2012], ["Ni", "2h", 0.5, 0.5, 0.4003], ["Ni", "4i", 0, 0.5, 0.1011], ["Ni", "4i", 0, 0.5, 0.3004], ["Al", "2g", 0, 0, 0.2008], ["Al", "2g", 0, 0, 0.4002]], "relaxed_in": "r²SCAN", "starting_structure": "a calculated one from the Alexandria database"}, "values": {"anisotropy_constant_MJ_per_m3": -0.12, "anisotropy_energy_meV_per_magnetic_atom": -0.028, "easy_plane_at_right_angles_to": "c", "direction_is_clear_of_the_k_point_error": true, "field_that_turns_it_out_of_the_plane_T": 0.63, "spin_magnetisation_T": 0.49, "orbital_moments_μB": {"spins along c": {"Mn": 0.012, "Ni1": 0.032, "Ni2": 0.021, "Ni3": 0.019, "Ni4": 0.018, "Ni5": 0.03, "Ni6": 0.02}, "spins along a": {"Mn": 0.013, "Ni1": 0.033, "Ni2": 0.019, "Ni3": 0.023, "Ni4": 0.022, "Ni5": 0.028, "Ni6": 0.018}}}, "ground_state": {"method": "r²SCAN", "program": "dft", "energy_above_hull_meV_per_atom": 5, "magnetic_order": "ferromagnetic"}, "notes_on_the_results": {"notes": ["Spin–orbit coupling is added to the collinear state by second variation. In r²SCAN the spin moments within atomic spheres are Mn 3.55, Ni1 0.66, Ni2 0.37, Ni3 0.41, Ni4 0.37, Ni5 0.57, Ni6 0.35, Al1 −0.04, Al2 −0.03 μB. The magnetic atoms are taken to be those of Mn, Ni1 and Ni5.", "The spins lie in the plane at right angles to c. Along c they cost 0.0279 meV per magnetic atom more, so K = −0.122 MJ/m³, to within about 0.015 from the k-points and how they are summed.", "In meV per magnetic atom, the energy along a less that along c is made of −0.0110 from spin–orbit coupling in second variation with smearing, +0.0029 from removing the smearing and −0.0199 from the dipolar fields between the atoms (without a sample's shape). Half the change in each element's spin–orbit energy is Mn +0.0023, Ni −0.0134, Al −0.0001. That splits what two elements cause together equally between them, and would add up to the first part if second order were exact.", "Orbital moments are means over a site's atoms, projected on orthogonalised (Löwdin) atomic orbitals, in second variation, and positive where parallel to the atom's spin.", "As a magnet it has no easy axis, and so no magnetic hardness.", "The dipolar part is summed over the spin density of the run without spin–orbit coupling. It leaves out each atom's field on itself, taking an atom to be all the points that lie nearest to it. With touching spheres as the atoms, it would be −0.0198 meV per magnetic atom, in place of −0.0199.", "In its projected form, r²SCAN sees the spin density only along the direction that is being tested, so a tilt of the spins away from that direction has no exchange field.", "The finest k-mesh has 2,904 points. The directions' energies are summed on it by tetrahedra, which have no smearing but converge more slowly with the k-mesh. The density, the spin and orbital moments and the elements' shares have a Gaussian smearing of 0.1 eV. The PAW data and the cutoff, of 528 eV, are the defaults of the DFT code."]}, "run_times": {"this_property": ["r²SCAN single point (20 atoms, 363 k-points, spin-polarised): 36 s on 8 vCPUs (Intel Xeon).", "NumPy and SciPy, dipolar sum over the spin density: 8 s on 8 vCPUs (Intel Xeon).", "r²SCAN single point with force-theorem magnetic anisotropy, continued from the converged state (20 atoms, 363 k-points, 2,904-point k-mesh for the non-self-consistent bands, spin-polarised): 9.2 min on 8 vCPUs (Intel Xeon).", "Together these used 80 vCPU-minutes."]}}